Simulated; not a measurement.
{"formula": "Ag2S", "space_group": "Cmcm", "property": "spin–orbit splittings at the band edges", "method": {"name": "r²SCAN with spin–orbit coupling", "program": "dft", "known_error": "In our tests on 11 semiconductors with no atom heavier than tellurium, r²SCAN's split-off energies were typically 5% under the measured ones (in Carrier and Wei, arXiv:cond-mat/0403409), while its gaps are usually too narrow, and its spin splittings have had only one test against measurement (Sakano et al., arXiv:1205.3005)."}, "notes": ["The bands, and so the gap, were made self-consistent with spin–orbit coupling, with no atom moved.", "The crystal has an inversion, which with time reversal keeps every level twofold, so no band's spins are split.", "Coordinates of k are in the reciprocal axes of the conventional cell.", "The remaining notes are on the crystal's structure and ground state.", "r²SCAN puts Cu's and Ag's filled d levels too high, so such a compound's gap is typically 0.6 to 1.1 eV too narrow, and can close."], "caution": "The crystal's structure or ground state is in some doubt; see the notes after the results.", "structure": {"cell": {"a": 4.76, "b": 6.963, "c": 7.378}, "sites": [["Ag", "4a", 0, 0, 0], ["Ag", "4c", 0, 0.387, 0.25], ["S", "4c", 0, 0.775, 0.25]], "relaxed_in": "r²SCAN", "starting_structure": "a calculated one from the Materials Project"}, "values": {"r²SCAN_gap_without_the_coupling_eV": 1.49, "r²SCAN_gap_with_the_coupling_eV": 1.48, "valence_top_at": "zone-boundary point k = (0.5, 0.5, 0)", "conduction_bottom_at": "near k = (0, 0.08, 0)", "valence_spin_splitting_meV": 0, "valence_spin_splitting_coefficient_α_eV_Å": 0, "conduction_spin_splitting_meV": 0, "conduction_spin_splitting_coefficient_α_eV_Å": 0}, "measured": ["Measured on Ag2S (P21/c): band gap 1.14 eV.", "Measured on Ag2S (α, acanthite, P21/c): band gap 0.9 eV (300 K, direct)."], "ground_state": {"method": "r²SCAN", "program": "dft", "energy_above_hull_meV_per_atom": 0, "magnetic_order": "none"}, "notes_on_the_results": {"notes": ["Without the coupling, neither edge is a threefold level that lies clear of the other bands, so no split-off energy is given.", "The remaining notes are on the crystal's structure and ground state.", "The crystal's relaxation began in space group C2/m with 6 atoms in the primitive cell, and ended within 0.03 Å of the higher symmetry of space group Cmcm.", "Only estimates put some other structures of this formula higher, so one may still be lower. They rest partly on a stored DFT result in the DFT code's r²SCAN+rVV10, shifted by a fit to the scale of the DFT code's r²SCAN, and partly on a structure that a learned potential relaxed, and DFT didn't."]}, "run_times": {"this_property": ["r²SCAN+SOC single point with band energies (6 atoms, 75 k-points, with a search for the band edges over many further k-points): 7 s on 16 vCPUs (AMD EPYC)."]}}